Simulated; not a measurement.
{"formula": "Ge(SeO3)2", "space_group": "Pa-3", "property": "point defect", "of": {"defect": "interstitial Ge"}, "method": {"name": "r²SCAN supercell at one k-point, searched from several starting structures in PBEsol, corrected for its size, and set against HSE06's band edges", "program": "VASP 6.6.1, with our DFT code for the band edges and the permittivity, and pydefect 0.10.1 for the correction"}, "notes": ["Each charge's spin was chosen at a k-point that splits degenerate levels, and in PBEsol unless another came close there, so a higher one may be the true one. Only its likeliest places were calculated, so a lower one may have been missed. Only the nearest neighbours are listed, so longer bonds may be left out.", "The remaining notes are on the crystal's structure and ground state.", "The gap in r²SCAN is typically 20 to 30% too narrow, by our tests."], "caution": "Some of these results are doubtful; see the notes after them.", "structure": {"cell": {"a": 7.799}, "sites": [["Ge", "4a", 0, 0, 0], ["Se", "8c", 0.3297, 0.3297, 0.3297], ["O", "24d", 0.0279, 0.7384, 0.4699]], "relaxed_in": "r²SCAN", "starting_structure": "a calculated one from the Materials Project"}, "values": {"stable_charges": null, "transition_levels": null, "formation_energy_with_fermi_level_at_valence_band_top_eV": null, "formation_energy_with_fermi_level_in_mid_gap_eV": null}, "ground_state": {"method": "r²SCAN", "program": "our DFT code", "energy_above_hull_meV_per_atom": 5, "magnetic_order": "none"}, "notes_on_the_results": {"notes": ["Charges from +4 to 0 were calculated, in a supercell of 72 atoms whose images lie 11.0 Å apart. There, at one mean-value k-point, away from Γ, VASP relaxed 19 defect structures with PBEsol, and then, with r²SCAN, the best at each charge that the defect held. A relaxation stops, often at its first step in the second functional, once it is predicted to gain under 4 meV more in the first or 8 meV in the second, and that gain is counted. One that runs out of steps may have up to 50 meV left. The size correction (after Kumagai and Oba) uses a static permittivity of 7.7.", "The band edges are HSE06's, by our DFT code, 5.1 eV apart. Aligned by the mean electrostatic potential, HSE06's valence-band top lies 0.74 eV below r²SCAN's, and its conduction-band bottom 0.44 eV above r²SCAN's, whose gap is 3.91 eV with the supercell's settings. Unless it is said below, a deep level stays put while those edges move, so its depth changes by that edge's shift.", "The defect's levels aren't settled, since at a charge of 0 the whole cell rearranged. Started from the same rearrangement, the perfect supercell gains nothing that matters in PBEsol, so the rearrangement is the defect's own, and reaches too far for this cell.", "The study goes on without counting those runs of the defect, so none of the numbers below is settled. As the Fermi level rises through the gap, the defect's charge goes from +4 to +2, then +1, then 0. (+4/+2) lies 1.55 eV above the valence-band top and 3.54 eV below the conduction-band bottom. It takes more than one electron at once (negative U), and there the charge +3 lies 0.51 eV higher. (+2/+1) lies 2.79 eV above the valence-band top and 2.31 eV below the conduction-band bottom. (+1/0) lies 3.06 eV above the valence-band top and 2.03 eV below the conduction-band bottom.", "At a charge of +2, it has 4 O at 1.79 to 1.97 Å, and one Se atom has moved 1.3 Å off its site. At a charge of +1, with one unpaired electron and 57% of the atoms' spin on one Se and one Ge, it has 2 O at 1.80 to 2.03 Å, and one Se atom has moved 1.5 Å away from it. At a charge of +4, it has 5 O at 1.83 to 1.90 Å, and one O atom has moved 1.1 Å towards it. At a charge of 0, it has 2 O at 1.81 to 2.18 Å, and one Se atom has moved 0.7 Å away from it.", "Formation energy, not settled: 5.34 eV with the Fermi level in mid-gap (−2.86 eV at the valence-band top and 6.10 eV at the conduction-band bottom), under the conditions of growth that favour the defect most, with a chemical potential, counted from the element at 0 K, of −3.15 eV for Ge, in equilibrium with elemental Se and solid GeO₂ from the Materials Project. Under the conditions that favour it least, it costs 0.32 eV more. Where the energy is below zero, the defect would form until it had moved the Fermi level.", "At a charge of +1 the defect can capture a hole from the valence-band top, which frees 2.79 eV. Its luminescence isn't settled, since its levels aren't, so these numbers are only for information. The atoms then move, by 6.3 amu^½ Å in mass-weighted distance, and give 1.04 eV to phonons, so the emission peaks at 1.75 eV. Of that relaxation, 0.24 eV is the correction for the cell's size, mostly for the ions' polarisation beyond it. The motion and its forces are only those within the cell. By the forces that set off that motion, the phonons' mean energy is 45 meV, and so the Huang–Rhys factor is 23. That makes the band 0.51 eV wide at half its height in the cold, and 0.61 eV at 300 K. The two states' parabolas cross 0.74 eV up, which is the classical barrier to capture without light. Any error in HSE06's gap passes into these energies.", "At a charge of +4, +3, +2 and 0 at least one starting structure didn't settle, or rearranged the whole cell, and is left out. No run was made at a negative charge, since the search stops where PBEsol shows no level of the defect's own for more electrons, so such a state isn't ruled out.", "These further numbers aren't settled. Another state at a charge of 0 isn't counted, since the whole cell rearranged. If it is counted, then by r²SCAN's own states, at +4, +3, +2, +1 and 0, the uncounted state at a charge of 0 misses being stable by 0.02 eV.", "The remaining notes are on the crystal's structure and ground state.", "The crystal lies 5 meV per atom above another structure of this formula, one from the Materials Project in space group P2_1/c."], "on_the_method": {"known_error": "This sort of defect wasn't checked systematically, but donors' levels deeper than 0.1 eV were 0.4 eV from measured ones on average, and anion vacancies' 0.6 eV; formation energies were 0.5 eV off for Schottky and Frenkel pairs, nearly all in halides, and a like calculation of neutral oxygen vacancies was 0.8 eV off."}}, "run_times": {"this_property": ["Our DFT code, r²SCAN single point (36 atoms, 3×3×3 k-mesh): 11 s on 4 vCPUs (AMD EPYC).", "Our DFT code, HSE06 single point with band energies (36 atoms, 3×3×3 k-mesh, bands at 1 k-point): 56 s on 16 vCPUs (AMD EPYC).", "Our DFT code, r²SCAN single point with band energies (36 atoms, 54 k-points, bands at 4 k-points): 21 s on 4 vCPUs (AMD EPYC).", "Our DFT code, r²SCAN DFPT Γ-point phonons, permittivity and Born charges with their ground state (36 atoms, 3×3×3 k-mesh, further k-points of its own for the field's response): 76 s on 16 vCPUs (AMD EPYC).", "pydefect, finite-size charge corrections, 20 runs: 1 to 3 s each on 4 vCPUs (AMD EPYC), summing to 42 s.", "Its runs, timed or not, include those on the perfect crystal, and any on an element, but not those behind its hull of competing phases."]}}